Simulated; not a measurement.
{"formula": "C12H9Cl2N3O4", "space_group": "P-1", "property": "spin–orbit splittings at the band edges", "method": {"name": "r²SCAN with spin–orbit coupling", "program": "dft", "known_error": "In our tests on 11 semiconductors with no atom heavier than tellurium, r²SCAN's split-off energies were typically 5% under the measured ones (in Carrier and Wei, arXiv:cond-mat/0403409), while its gaps are usually too narrow, and its spin splittings have had only one test against measurement (Sakano et al., arXiv:1205.3005)."}, "notes": ["The bands, and so the gap, were made self-consistent with spin–orbit coupling, with no atom moved.", "The crystal has an inversion, which with time reversal keeps every level twofold, so no band's spins are split.", "Coordinates of k are in the reciprocal axes of the conventional cell.", "The remaining notes are on the crystal's structure and ground state.", "In a crystal of molecules, the gap in r²SCAN+rVV10 was typically 35 to 45% narrower than by G₀W₀ in our tests."], "values": {"r²SCAN_gap_without_the_coupling_eV": 3.2, "r²SCAN_gap_with_the_coupling_eV": 3.2, "valence_top_at": "zone-boundary point k = (0, 0.5, 0)", "conduction_bottom_at": "zone-boundary point k = (0, 0.5, −0.5)", "valence_spin_splitting_meV": 0, "valence_spin_splitting_coefficient_α_eV_Å": 0, "conduction_spin_splitting_meV": 0, "conduction_spin_splitting_coefficient_α_eV_Å": 0}, "structure": {"cell": {"a": 6.854, "b": 9.43, "c": 10.658, "alpha": 97.63, "beta": 99.06, "gamma": 110.28}, "sites": [["C", "2i", 0.0072, 0.128, 0.2227], ["C", "2i", 0.0092, 0.2872, 0.273], ["C", "2i", 0.04, 0.3042, 0.5975], ["C", "2i", 0.0552, 0.1728, 0.8994], ["C", "2i", 0.1371, 0.922, 0.1826], ["C", "2i", 0.1733, 0.0714, 0.2455], ["C", "2i", 0.1871, 0.9708, 0.8579], ["C", "2i", 0.2206, 0.1187, 0.9188], ["C", "2i", 0.2508, 0.1627, 0.6047], ["C", "2i", 0.3864, 0.4163, 0.7283], ["C", "2i", 0.3924, 0.1501, 0.3342], ["C", "2i", 0.4198, 0.2837, 0.6917], ["H", "2i", 0.1668, 0.5831, 0.4188], ["H", "2i", 0.1743, 0.5297, 0.7092], ["H", "2i", 0.2588, 0.7716, 0.5131], ["H", "2i", 0.2658, 0.8808, 0.1999], ["H", "2i", 0.2664, 0.0541, 0.5716], ["H", "2i", 0.3149, 0.9285, 0.8725], ["H", "2i", 0.3352, 0.3411, 0.3688], ["H", "2i", 0.4303, 0.7267, 0.2731], ["H", "2i", 0.5031, 0.5179, 0.7948], ["O", "2i", 0.157, 0.6894, 0.7619], ["O", "2i", 0.1775, 0.3911, 0.346], ["O", "2i", 0.4589, 0.296, 0.3864], ["O", "2i", 0.4952, 0.9245, 0.6434], ["N", "2i", 0.0659, 0.1716, 0.5584], ["N", "2i", 0.1438, 0.6831, 0.4454], ["N", "2i", 0.1985, 0.4257, 0.681], ["Cl", "2i", 0.0873, 0.3557, 0.9741], ["Cl", "2i", 0.4661, 0.2308, 0.017]], "relaxed_in": "r²SCAN+rVV10", "starting_structure": "a measured one from the Crystallography Open Database"}, "ground_state": {"method": "r²SCAN+rVV10", "program": "dft", "energy_above_hull_meV_per_atom": 245, "magnetic_order": "none"}, "notes_on_the_results": {"notes": ["Without the coupling, neither edge is a threefold level that lies clear of the other bands, so no split-off energy is given."]}, "run_times": {"this_property": ["r²SCAN single point, 2 runs (60 atoms): 11 s (18 k-points) and 31 s (72 k-points) on 16 vCPUs (Intel Xeon).", "r²SCAN single point with band energies, 2 runs (60 atoms, 18 k-points): 7 s (bands at 21 k-points) and 39 s (bands at 77 k-points) on 16 vCPUs.", "r²SCAN+SOC single point with band energies (60 atoms, 18 k-points, with a search for the band edges over many further k-points): 41 s on 16 vCPUs (Intel Xeon).", "Together these used 34 vCPU-minutes."]}}